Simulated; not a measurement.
{"material": "amorphous Hf₆₈Al₁₇Zr₁₅ oxide", "family": "amorphous high-κ oxides", "design": {"base": "Hf", "second": "Al", "second_percent": 17, "third": "Zr", "third_percent": 15, "fourth": null, "fourth_percent": 0, "nitrogen": 0}, "nominal_atomic_percent": {"Al": 5.83, "Hf": 23.33, "O": 65.69, "Zr": 5.15}, "method": "One cell of this glass, which learned potentials quenched from the melt and DFT then relaxed. One cell's values scatter about the glass's. Springs kept the hot anions from pairing. So fast a quench leaves more disorder than a real glass has, and the composition may really crystallise or unmix. VASP then calculated the cells in r²SCAN+rVV10 at one k-point, without spin. A cell counts as relaxed if no force is over 0.15 eV/Å. A learned potential proposes how the ions follow a strain or a field, and directions in which it slides are pinned. That can leave one cell's modulus a fifth too high. The moduli are Voigt's averages, an upper bound. Neighbours are counted within 1.32 times the cation's usual distance to its three nearest anions, and their means are over the cations. The mean bond length averages each kind of bond's median. The formation energy is from the elements' crystals and molecules, whose runs had their own cutoff and k-meshes, with no correction. The electrons' responses are plain r²SCAN's. The spectrum is of independent electrons on a finer mesh, with the empty bands raised by HSE06's shift. Tauc's line is fitted where α is 30,000 to 200,000 per cm, and no gap is given where it ends well below the cells' lowest transitions. The index is at 633 nm, from ε∞ in a finite field, with that spectrum's dispersion.", "check_against_measurements": {"summary": "Against measurements on dense films and bulk glasses of oxides and oxynitrides, this method's mean error, and its root-mean-square error in a change, were: density 1% low and 5% (45 cases); Young's modulus 18% low and 21% (29 cases); index 1% high and 3% (34 cases); dielectric constant κ 3% low and 37% (76 cases); Tauc gap 13% low and 23% (31 cases, and 1 with no value). Over amorphous materials of all sorts, they were 1% high and 2% for 50 bond lengths, and 1% high and 13% for 53 coordination numbers. No formation energy or thermal conductivity was compared.", "properties": {"density": {"bar": "met", "least_change_taken_as_resolved": "12%"}, "Young's modulus": {"bar": "missed, with an error in a change of 21% (23% among films), against a bar of 11% and 64% for predicting no change", "least_change_taken_as_resolved": "26%"}, "refractive index": {"bar": "missed, with an error in a change of 4.1% among films, against a bar of 3.5% and 19% for predicting no change", "least_change_taken_as_resolved": "7%"}, "dielectric constant κ": {"bar": "missed, with an error in a change of 37% (45% among films), against a bar of 15% and 90% for predicting no change", "least_change_taken_as_resolved": "57%"}, "Tauc gap": {"bar": "missed, with an error in a change of 23%, against a bar of 9% and 39% for predicting no change", "least_change_taken_as_resolved": "26%"}, "mean bond length": {"bar": "missed, with an error in a change of 2.7% among films, against a bar of 2% and 22% for predicting no change", "least_change_taken_as_resolved": "4%"}, "mean coordination number": {"bar": "missed, with an error in a change of 13% (15% among films), against a bar of 10% and 69% for predicting no change", "least_change_taken_as_resolved": "17%"}}}, "atoms_in_the_cell": {"Al": 6, "Hf": 23, "O": 65, "Zr": 5}, "density_g_per_cm3": 8.053, "youngs_modulus_gpa": 145.395, "mean_coordination": 6.206, "mean_bond_length_angstrom": 2.083, "formation_energy_ev_per_atom": -3.646, "bulk_modulus_gpa": 83.939, "shear_modulus_gpa": 60.016, "failures": [], "structure_from_the_learned_potential": {"cubic_cell_side_angstrom": 10.613, "positions_angstrom": {"Al": [[2.607, 5.336, 6.472], [0.397, 6.847, 7.254], [0.843, 0.472, 1.645], [3.089, 2.522, 5.162], [9.809, 9.187, 0.868], [4.984, 3.949, 0.806]], "Hf": [[10.548, 4.158, 3.574], [4.317, 0.753, 1.043], [7.841, 5.345, 1.811], [7.627, 10.408, 9.104], [6.577, 2.828, 3.667], [8.006, 6.848, 4.573], [2.523, 8.945, 6.244], [0.877, 3.365, 8.217], [4.709, 10.331, 3.954], [1.773, 3.188, 0.624], [6.295, 8.269, 1.213], [9.424, 9.125, 6.495], [6.011, 8.314, 6.898], [0.541, 7.713, 3.423], [2.76, 5.231, 3.201], [9.31, 1.912, 6.41], [8.099, 6.906, 9.394], [2.575, 8.497, 1.081], [8.83, 2.066, 1.334], [5.544, 4.872, 5.912], [8.132, 10.183, 3.696], [0.812, 0.157, 8.622], [4.239, 10.271, 8.725]], "O": [[3.119, 10.055, 10.341], [4.498, 7.667, 0.572], [4.045, 9.651, 2.149], [0.279, 7.77, 1.215], [7.652, 1.372, 2.766], [9.541, 10.564, 2.013], [9.469, 3.238, 7.986], [7.548, 2.533, 5.493], [10.158, 3.173, 5.171], [2.288, 7.09, 10.118], [2.441, 1.372, 1.42], [5.963, 3.595, 7.504], [2.53, 7.167, 2.628], [0.579, 8.823, 7.505], [3.367, 0.778, 5.022], [6.483, 9.527, 2.774], [0.154, 4.009, 10.111], [6.837, 6.51, 0.383], [7.546, 8.766, 5.377], [8.053, 8.573, 7.952], [5.785, 10.282, 10.321], [4.463, 8.855, 5.404], [9.367, 5.902, 3.33], [3.427, 4.218, 1.548], [6.341, 0.448, 4.866], [2.123, 7.052, 6.593], [9.294, 0.173, 5.301], [8.196, 8.884, 0.091], [9.659, 7.114, 6.032], [4.672, 2.444, 10.494], [0.192, 2.206, 1.755], [3.773, 5.402, 4.994], [2.5, 4.239, 9.492], [0.949, 5.124, 7.232], [6.92, 4.841, 4.439], [6.054, 10.237, 7.613], [1.083, 8.899, 4.898], [8.363, 1.219, 10.23], [4.103, 5.473, 7.565], [2.098, 3.395, 3.966], [5.039, 1.519, 2.729], [1.538, 1.855, 9.545], [9.164, 6.052, 0.453], [2.797, 3.416, 6.754], [8.698, 3.623, 2.723], [6.08, 4.135, 2.126], [1.033, 4.822, 1.785], [7.5, 1.576, 7.878], [6.959, 7.001, 2.793], [4.945, 2.956, 5.085], [7.815, 5.29, 8.407], [10.201, 6.809, 8.879], [1.403, 9.599, 2.393], [0.637, 1.62, 7.146], [6.083, 7.443, 8.784], [9.231, 8.445, 3.541], [2.536, 10.422, 7.634], [6.548, 6.58, 6.108], [0.351, 10.222, 10.583], [1.072, 5.816, 4.243], [9.451, 0.03, 7.996], [7.835, 3.652, 0.314], [4.06, 8.4, 7.919], [5.082, 4.873, 9.919], [4.442, 1.542, 7.962]], "Zr": [[7.741, 3.441, 8.941], [4.136, 3.468, 8.59], [0.481, 6.009, 10.534], [4.249, 6.682, 9.355], [5.993, 1.563, 6.543]]}}, "structure_relaxed_by_dft": {"cubic_cell_side_angstrom": 10.592, "positions_angstrom": {"Al": [[2.604, 5.317, 6.439], [0.406, 6.829, 7.225], [0.837, 0.484, 1.663], [3.088, 2.508, 5.143], [9.798, 9.174, 0.885], [4.988, 3.954, 0.801]], "Hf": [[10.546, 4.137, 3.549], [4.313, 0.743, 1.051], [7.823, 5.349, 1.812], [7.623, 10.378, 9.078], [6.565, 2.832, 3.66], [7.985, 6.821, 4.565], [2.524, 8.927, 6.233], [0.847, 3.364, 8.205], [4.721, 10.292, 3.943], [1.796, 3.173, 0.625], [6.275, 8.262, 1.195], [9.421, 9.105, 6.47], [6.007, 8.292, 6.878], [0.524, 7.681, 3.423], [2.771, 5.234, 3.186], [9.275, 1.911, 6.39], [8.083, 6.892, 9.368], [2.548, 8.481, 1.075], [8.818, 2.077, 1.324], [5.547, 4.86, 5.921], [8.111, 10.178, 3.685], [0.825, 0.158, 8.606], [4.234, 10.23, 8.716]], "O": [[3.102, 10.043, 10.329], [4.473, 7.655, 0.568], [4.016, 9.626, 2.157], [0.287, 7.749, 1.206], [7.625, 1.378, 2.742], [9.517, 10.57, 2.008], [9.429, 3.252, 7.952], [7.516, 2.553, 5.489], [10.139, 3.153, 5.147], [2.268, 7.096, 10.079], [2.435, 1.365, 1.425], [5.931, 3.566, 7.506], [2.52, 7.159, 2.629], [0.594, 8.802, 7.493], [3.397, 0.764, 5.048], [6.458, 9.514, 2.765], [0.131, 3.956, 10.107], [6.816, 6.503, 0.386], [7.541, 8.745, 5.362], [8.043, 8.54, 7.923], [5.772, 10.254, 10.319], [4.465, 8.819, 5.384], [9.359, 5.895, 3.327], [3.431, 4.215, 1.537], [6.353, 0.442, 4.862], [2.128, 7.029, 6.569], [9.274, 0.174, 5.289], [8.195, 8.87, 0.084], [9.659, 7.098, 5.993], [4.637, 2.443, 10.488], [0.201, 2.222, 1.77], [3.786, 5.388, 4.977], [2.469, 4.286, 9.484], [0.949, 5.104, 7.201], [6.918, 4.849, 4.43], [6.046, 10.209, 7.607], [1.064, 8.878, 4.901], [8.325, 1.252, 10.185], [4.098, 5.452, 7.541], [2.105, 3.384, 3.944], [5.028, 1.506, 2.741], [1.601, 1.868, 9.501], [9.149, 6.038, 0.448], [2.796, 3.402, 6.737], [8.688, 3.622, 2.708], [6.063, 4.143, 2.134], [1.049, 4.823, 1.77], [7.493, 1.557, 7.839], [6.942, 7.003, 2.789], [4.933, 2.951, 5.076], [7.77, 5.267, 8.405], [10.178, 6.779, 8.841], [1.37, 9.577, 2.396], [0.623, 1.615, 7.142], [6.068, 7.465, 8.793], [9.205, 8.44, 3.506], [2.542, 10.399, 7.618], [6.566, 6.55, 6.139], [0.351, 10.225, 10.572], [1.084, 5.788, 4.239], [9.435, 0.013, 7.989], [7.788, 3.652, 0.324], [4.045, 8.372, 7.888], [5.071, 4.858, 9.889], [4.432, 1.525, 7.973]], "Zr": [[7.702, 3.411, 8.931], [4.094, 3.453, 8.583], [0.481, 5.978, 10.507], [4.221, 6.669, 9.332], [5.957, 1.552, 6.529]]}}, "run_times": ["melt and quench on the learned potential PET-MAD-S 1.6 (with VASP's single points, to correct its pressure), 6 runs (99 to 102 atoms): 6,342 to 9,926 s each on 4 vCPUs (AMD EPYC).", "r²SCAN+rVV10 relaxation in VASP, 6 runs (99 to 102 atoms): 265 to 490 s each on 16 vCPUs (AMD EPYC, Intel Xeon).", "r²SCAN response to a field in VASP, 4 runs (99 to 102 atoms): 1,349 to 1,772 s each on 16 vCPUs (AMD EPYC).", "r²SCAN+rVV10 force constants in VASP, 4 runs (99 to 102 atoms): 334 to 798 s each on 16 vCPUs (AMD EPYC, Intel Xeon).", "r²SCAN+rVV10 elastic constants in VASP, 6 runs (99 to 102 atoms): 927 to 1,317 s each on 16 vCPUs (AMD EPYC, Intel Xeon).", "HSE06 levels in VASP, 4 runs (99 to 102 atoms): 146 to 324 s each on 16 vCPUs (AMD EPYC, Intel Xeon).", "r²SCAN optical spectrum in VASP, 4 runs (99 to 102 atoms): 545 to 738 s each on 16 vCPUs (AMD EPYC, Intel Xeon)."]}